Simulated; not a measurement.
{"material": "amorphous Zr₀.₆Zn₀.₄O₁.₆ on GaN", "family": "amorphous insulators on GaN and silicon carbide", "design": {"channel": "GaN", "host": "Zr", "guest": "Zn", "share": 0.4, "nitrogen": 0}, "what": "one periodic stack of amorphous Zr₀.₆Zn₀.₄O₁.₆ and GaN(0001), with two interfaces", "formula": "Ga120Zn18Zr27H18N120O81", "method": "Quenched from the melt with the learned potential PET-MAD, and partly relaxed in r²SCAN with the channel's inner planes held. The barriers use this stack's line-up, HSE06 edges for the channel, and dielectric-dependent PBE0 edges for the vibrating glass. The channel is two mirrored halves, whose backs are capped with hydrogen and face each other across a gap.", "check_against_measurements": {"summary": "Barriers for holes were compared with 18 photoemission values from three groups, mostly of simple oxides on GaN. A change of insulator within one group's values was 0.63 eV off, against 1.03 eV for predicting no change, but among the metal oxides alone it was hardly better than predicting no change. Barriers for electrons failed the same check (1.6 eV off, no better than no change), and oxynitrides, the interface's own dipole and the other properties are unchecked.", "properties": {"barrier for holes": {"bar": "missed, with an error in a change of 0.63 eV, where 0.5 was allowed and predicting no change gives 1.03", "least_change_taken_as_resolved": "0.65 eV"}}, "failed": {"barrier for electrons": "an error in a change of 1.63 eV, against a bar of 0.50 and 1.60 for predicting no change"}}, "known_limit": "Against 12 measured cases on GaN and SiC, ten of this method's conduction edges were within about 0.8 eV, as often high as low. MgO's was about 3 eV too low, and that of an oxide of Al and Ti 1.5 eV too high. So a change in the barrier for electrons between insulators was no better than predicting none.", "caveats": ["By our own rule, a cell is partly crystallised if its cations' strongest Bragg peak is over half a perfect crystal's. Glassy ones have 0.15 to 0.4 of it, and some lie between.", "The hybrid's gaps of these glasses can miss those of real films by about 2 eV either way. Silica's is 9.9 eV against a measured 8.9 (Afanas'ev and Stesmans, 2000), and MgO's barriers on GaN are 2.3 eV for holes and 0.1 for electrons, against a measured 1.2 and 2.8 (Supardan and colleagues, 2019)."], "against_photoemission": "This very pair wasn't compared. In the check's ZrO₂ on GaN, the insulator's conduction edge over the channel's valence edge is 0.32 eV below one group's measured value, and the barrier for holes is 0.75 eV above one group's measured value. This design may miss by another amount.", "quench_ps": 13.8, "partly_crystallised": false, "strongest_bragg_peak_of_the_cations": 0.198, "barriers_ev": {"electrons": 1.075, "holes": 1.056}, "r2scan_gap_at_one_k_point_ev": 2.371, "largest_force_left_ev_angstrom": 0.088, "structure_from_learned_potential": {"lattice_angstrom": [[9.567, 5.524, 0.0], [-9.567, 5.524, 0.0], [0.0, 0.0, 46.988]], "sites_fractional": [["Ga", 0.0031, 0.5014, 0.5958], ["Ga", 0.1667, 0.8341, 0.5986], ["Ga", 0.0056, 0.0017, 0.5976], ["Ga", 0.1667, 0.3316, 0.5938], ["Ga", 0.3346, 0.664, 0.5964], ["Ga", 0.34, 0.1705, 0.5962], ["Ga", 0.5045, 0.4978, 0.5995], ["Ga", 0.6675, 0.8313, 0.5987], ["Ga", 0.5051, 0.0014, 0.5989], ["Ga", 0.6696, 0.3348, 0.5936], ["Ga", 0.8353, 0.6687, 0.5985], ["Ga", 0.836, 0.1672, 0.5967], ["N", 0.1697, 0.67, 0.5836], ["N", 0.3359, 0.9996, 0.585], ["N", 0.1702, 0.1658, 0.5827], ["N", 0.3387, 0.4994, 0.5839], ["N", 0.5021, 0.8327, 0.5842], ["N", 0.5027, 0.3361, 0.5823], ["N", 0.6679, 0.6658, 0.5846], ["N", 0.836, 0.9978, 0.5846], ["N", 0.6671, 0.1646, 0.5828], ["N", 0.8382, 0.5056, 0.5833], ["N", 0.0022, 0.8335, 0.5841], ["N", 0.0007, 0.3334, 0.5821], ["Ga", 0.1672, 0.6677, 0.542], ["Ga", 0.3338, 0.9995, 0.5426], ["Ga", 0.1669, 0.1658, 0.5414], ["Ga", 0.3352, 0.5005, 0.542], ["Ga", 0.5007, 0.8336, 0.5425], ["Ga", 0.4998, 0.3343, 0.5414], ["Ga", 0.6668, 0.6666, 0.5427], ["Ga", 0.8336, 0.9994, 0.5425], ["Ga", 0.6661, 0.1654, 0.5416], ["Ga", 0.8344, 0.5018, 0.5417], ["Ga", 0.0003, 0.8331, 0.5423], ["Ga", 0.9994, 0.3331, 0.5412], ["N", 0.0, 0.5, 0.5282], ["N", 0.1667, 0.8333, 0.5282], ["N", 0.0, 0.0, 0.5282], ["N", 0.1667, 0.3333, 0.5282], ["N", 0.3333, 0.6667, 0.5282], ["N", 0.3333, 0.1667, 0.5282], ["N", 0.5, 0.5, 0.5282], ["N", 0.6667, 0.8333, 0.5282], ["N", 0.5, 0.0, 0.5282], ["N", 0.6667, 0.3333, 0.5282], ["N", 0.8333, 0.6667, 0.5282], ["N", 0.8333, 0.1667, 0.5282], ["Ga", 0.0, 0.5, 0.4866], ["Ga", 0.1667, 0.8333, 0.4866], ["Ga", 0.0, 0.0, 0.4866], ["Ga", 0.1667, 0.3333, 0.4866], ["Ga", 0.3333, 0.6667, 0.4866], ["Ga", 0.3333, 0.1667, 0.4866], ["Ga", 0.5, 0.5, 0.4866], ["Ga", 0.6667, 0.8333, 0.4866], ["Ga", 0.5, 0.0, 0.4866], ["Ga", 0.6667, 0.3333, 0.4866], ["Ga", 0.8333, 0.6667, 0.4866], ["Ga", 0.8333, 0.1667, 0.4866], ["N", 0.1667, 0.6667, 0.473], ["N", 0.3333, 1.0, 0.473], ["N", 0.1667, 0.1667, 0.473], ["N", 0.3333, 0.5, 0.473], ["N", 0.5, 0.8333, 0.473], ["N", 0.5, 0.3333, 0.473], ["N", 0.6667, 0.6667, 0.473], ["N", 0.8333, 1.0, 0.473], ["N", 0.6667, 0.1667, 0.473], ["N", 0.8333, 0.5, 0.473], ["N", 0.0, 0.8333, 0.473], ["N", 1.0, 0.3333, 0.473], ["Ga", 0.1667, 0.6667, 0.4313], ["Ga", 0.3333, 1.0, 0.4313], ["Ga", 0.1667, 0.1667, 0.4313], ["Ga", 0.3333, 0.5, 0.4313], ["Ga", 0.5, 0.8333, 0.4313], ["Ga", 0.5, 0.3333, 0.4313], ["Ga", 0.6667, 0.6667, 0.4313], ["Ga", 0.8333, 1.0, 0.4313], ["Ga", 0.6667, 0.1667, 0.4313], ["Ga", 0.8333, 0.5, 0.4313], ["Ga", 0.0, 0.8333, 0.4313], ["Ga", 1.0, 0.3333, 0.4313], ["N", 0.0, 0.5, 0.4177], ["N", 0.1667, 0.8333, 0.4177], ["N", 0.0, 0.0, 0.4177], ["N", 0.1667, 0.3333, 0.4177], ["N", 0.3333, 0.6667, 0.4177], ["N", 0.3333, 0.1667, 0.4177], ["N", 0.5, 0.5, 0.4177], ["N", 0.6667, 0.8333, 0.4177], ["N", 0.5, 0.0, 0.4177], ["N", 0.6667, 0.3333, 0.4177], ["N", 0.8333, 0.6667, 0.4177], ["N", 0.8333, 0.1667, 0.4177], ["Ga", 0.0, 0.5, 0.376], ["Ga", 0.1667, 0.8333, 0.376], ["Ga", 0.0, 0.0, 0.376], ["Ga", 0.1667, 0.3333, 0.376], ["Ga", 0.3333, 0.6667, 0.376], ["Ga", 0.3333, 0.1667, 0.376], ["Ga", 0.5, 0.5, 0.376], ["Ga", 0.6667, 0.8333, 0.376], ["Ga", 0.5, 0.0, 0.376], ["Ga", 0.6667, 0.3333, 0.376], ["Ga", 0.8333, 0.6667, 0.376], ["Ga", 0.8333, 0.1667, 0.376], ["N", 0.1667, 0.6667, 0.3624], ["N", 0.3333, 1.0, 0.3624], ["N", 0.1667, 0.1667, 0.3624], ["N", 0.3333, 0.5, 0.3624], ["N", 0.5, 0.8333, 0.3624], ["N", 0.5, 0.3333, 0.3624], ["N", 0.6667, 0.6667, 0.3624], ["N", 0.8333, 1.0, 0.3624], ["N", 0.6667, 0.1667, 0.3624], ["N", 0.8333, 0.5, 0.3624], ["N", 0.0, 0.8333, 0.3624], ["N", 1.0, 0.3333, 0.3624], ["H", 0.3333, 1.0, 0.3407], ["H", 0.1667, 0.1667, 0.3407], ["H", 0.3333, 0.5, 0.3407], ["H", 0.5, 0.8333, 0.3407], ["H", 0.6667, 0.6667, 0.3407], ["H", 0.6667, 0.1667, 0.3407], ["H", 0.8333, 0.5, 0.3407], ["H", 0.0, 0.8333, 0.3407], ["H", 1.0, 0.3333, 0.3407], ["Ga", 0.9966, 0.5007, 1.0], ["Ga", 0.1597, 0.8322, 0.0012], ["Ga", 0.0003, 0.0027, 0.9996], ["Ga", 0.1634, 0.3333, 0.9994], ["Ga", 0.332, 0.6668, 0.0004], ["Ga", 0.3316, 0.17, 0.9991], ["Ga", 0.4974, 0.4978, 0.9998], ["Ga", 0.6651, 0.8366, 0.0006], ["Ga", 0.4934, 0.9989, 0.0028], ["Ga", 0.6648, 0.3367, 0.9985], ["Ga", 0.8283, 0.6676, 0.0002], ["Ga", 0.828, 0.168, 0.9979], ["N", 0.1651, 0.6666, 0.0136], ["N", 0.3266, 0.0014, 0.014], ["N", 0.166, 0.1679, 0.0138], ["N", 0.3309, 0.4994, 0.0133], ["N", 0.4969, 0.8326, 0.0147], ["N", 0.4984, 0.3333, 0.0133], ["N", 0.661, 0.6674, 0.0137], ["N", 0.8327, 0.0039, 0.0124], ["N", 0.6633, 0.1692, 0.0133], ["N", 0.8306, 0.5014, 0.0134], ["N", 0.9952, 0.8345, 0.0144], ["N", 0.9949, 0.3321, 0.0128], ["Ga", 0.1666, 0.6665, 0.0552], ["Ga", 0.332, 0.0006, 0.0554], ["Ga", 0.167, 0.1668, 0.055], ["Ga", 0.3331, 0.4996, 0.0549], ["Ga", 0.4996, 0.8327, 0.0558], ["Ga", 0.5, 0.333, 0.0549], ["Ga", 0.6659, 0.6666, 0.0551], ["Ga", 0.8339, 0.0011, 0.0546], ["Ga", 0.6673, 0.1679, 0.0549], ["Ga", 0.8329, 0.5001, 0.0549], ["Ga", 0.9992, 0.8337, 0.0554], ["Ga", 0.9993, 0.3328, 0.0546], ["N", 0.0, 0.5, 0.0689], ["N", 0.1667, 0.8333, 0.0689], ["N", 0.0, 0.0, 0.0689], ["N", 0.1667, 0.3333, 0.0689], ["N", 0.3333, 0.6667, 0.0689], ["N", 0.3333, 0.1667, 0.0689], ["N", 0.5, 0.5, 0.0689], ["N", 0.6667, 0.8333, 0.0689], ["N", 0.5, 0.0, 0.0689], ["N", 0.6667, 0.3333, 0.0689], ["N", 0.8333, 0.6667, 0.0689], ["N", 0.8333, 0.1667, 0.0689], ["Ga", 0.0, 0.5, 0.1105], ["Ga", 0.1667, 0.8333, 0.1105], ["Ga", 0.0, 0.0, 0.1105], ["Ga", 0.1667, 0.3333, 0.1105], ["Ga", 0.3333, 0.6667, 0.1105], ["Ga", 0.3333, 0.1667, 0.1105], ["Ga", 0.5, 0.5, 0.1105], ["Ga", 0.6667, 0.8333, 0.1105], ["Ga", 0.5, 0.0, 0.1105], ["Ga", 0.6667, 0.3333, 0.1105], ["Ga", 0.8333, 0.6667, 0.1105], ["Ga", 0.8333, 0.1667, 0.1105], ["N", 0.1667, 0.6667, 0.1242], ["N", 0.3333, 1.0, 0.1242], ["N", 0.1667, 0.1667, 0.1242], ["N", 0.3333, 0.5, 0.1242], ["N", 0.5, 0.8333, 0.1242], ["N", 0.5, 0.3333, 0.1242], ["N", 0.6667, 0.6667, 0.1242], ["N", 0.8333, 1.0, 0.1242], ["N", 0.6667, 0.1667, 0.1242], ["N", 0.8333, 0.5, 0.1242], ["N", 0.0, 0.8333, 0.1242], ["N", 1.0, 0.3333, 0.1242], ["Ga", 0.1667, 0.6667, 0.1658], ["Ga", 0.3333, 1.0, 0.1658], ["Ga", 0.1667, 0.1667, 0.1658], ["Ga", 0.3333, 0.5, 0.1658], ["Ga", 0.5, 0.8333, 0.1658], ["Ga", 0.5, 0.3333, 0.1658], ["Ga", 0.6667, 0.6667, 0.1658], ["Ga", 0.8333, 1.0, 0.1658], ["Ga", 0.6667, 0.1667, 0.1658], ["Ga", 0.8333, 0.5, 0.1658], ["Ga", 0.0, 0.8333, 0.1658], ["Ga", 1.0, 0.3333, 0.1658], ["N", 0.0, 0.5, 0.1794], ["N", 0.1667, 0.8333, 0.1794], ["N", 0.0, 0.0, 0.1794], ["N", 0.1667, 0.3333, 0.1794], ["N", 0.3333, 0.6667, 0.1794], ["N", 0.3333, 0.1667, 0.1794], ["N", 0.5, 0.5, 0.1794], ["N", 0.6667, 0.8333, 0.1794], ["N", 0.5, 0.0, 0.1794], ["N", 0.6667, 0.3333, 0.1794], ["N", 0.8333, 0.6667, 0.1794], ["N", 0.8333, 0.1667, 0.1794], ["Ga", 0.0, 0.5, 0.2211], ["Ga", 0.1667, 0.8333, 0.2211], ["Ga", 0.0, 0.0, 0.2211], ["Ga", 0.1667, 0.3333, 0.2211], ["Ga", 0.3333, 0.6667, 0.2211], ["Ga", 0.3333, 0.1667, 0.2211], ["Ga", 0.5, 0.5, 0.2211], ["Ga", 0.6667, 0.8333, 0.2211], ["Ga", 0.5, 0.0, 0.2211], ["Ga", 0.6667, 0.3333, 0.2211], ["Ga", 0.8333, 0.6667, 0.2211], ["Ga", 0.8333, 0.1667, 0.2211], ["N", 0.1667, 0.6667, 0.2347], ["N", 0.3333, 1.0, 0.2347], ["N", 0.1667, 0.1667, 0.2347], ["N", 0.3333, 0.5, 0.2347], ["N", 0.5, 0.8333, 0.2347], ["N", 0.5, 0.3333, 0.2347], ["N", 0.6667, 0.6667, 0.2347], ["N", 0.8333, 1.0, 0.2347], ["N", 0.6667, 0.1667, 0.2347], ["N", 0.8333, 0.5, 0.2347], ["N", 0.0, 0.8333, 0.2347], ["N", 1.0, 0.3333, 0.2347], ["H", 0.3333, 1.0, 0.2564], ["H", 0.1667, 0.1667, 0.2564], ["H", 0.3333, 0.5, 0.2564], ["H", 0.5, 0.8333, 0.2564], ["H", 0.6667, 0.6667, 0.2564], ["H", 0.6667, 0.1667, 0.2564], ["H", 0.8333, 0.5, 0.2564], ["H", 0.0, 0.8333, 0.2564], ["H", 1.0, 0.3333, 0.2564], ["O", 0.5041, 0.9829, 0.6387], ["O", 0.6161, 0.0588, 0.8451], ["O", 0.7931, 0.0534, 0.7962], ["O", 0.7552, 0.901, 0.8598], ["O", 0.5122, 0.6355, 0.698], ["Zr", 0.7896, 0.2217, 0.8162], ["Zr", 0.5559, 0.8784, 0.8695], ["Zr", 0.0272, 0.3661, 0.8832], ["O", 0.3618, 0.2047, 0.6354], ["O", 0.6773, 0.2545, 0.6831], ["O", 0.171, 0.2843, 0.7926], ["O", 0.3339, 0.31, 0.911], ["Zn", 0.7847, 0.9141, 0.8203], ["Zr", 0.5163, 0.3397, 0.9302], ["O", 0.0452, 0.539, 0.8562], ["O", 0.1597, 0.3121, 0.9613], ["O", 0.735, 0.8682, 0.7454], ["Zn", 0.6787, 0.6778, 0.7632], ["O", 0.5268, 0.8217, 0.9117], ["O", 0.0137, 0.7074, 0.6969], ["O", 0.4292, 0.8161, 0.7475], ["O", 0.5861, 0.1068, 0.7916], ["Zr", 0.2043, 0.1957, 0.6585], ["O", 0.7916, 0.1647, 0.9583], ["Zr", 0.1585, 0.4768, 0.6584], ["O", 0.2802, 0.8708, 0.7981], ["O", 0.5299, 0.4981, 0.6394], ["O", 0.3423, 0.1779, 0.9585], ["O", 0.0002, 0.5051, 0.9606], ["O", 0.3575, 0.8386, 0.8559], ["Zr", 0.8874, 0.9853, 0.7168], ["Zr", 0.6383, 0.2107, 0.88], ["Zn", 0.6106, 0.4303, 0.8474], ["O", 0.9174, 0.3664, 0.787], ["Zn", 0.019, 0.8061, 0.7518], ["O", 0.0055, 0.4842, 0.6348], ["O", 0.9884, 0.3994, 0.6877], ["Zn", 0.7029, 0.7112, 0.8808], ["Zr", 0.4254, 0.0275, 0.8219], ["O", 0.7835, 0.0507, 0.6908], ["Zr", 0.3643, 0.3166, 0.7861], ["O", 0.9466, 0.2573, 0.8436], ["Zn", 0.3316, 0.8242, 0.6479], ["O", 0.0213, 0.0086, 0.9601], ["Zr", 0.253, 0.9374, 0.8837], ["O", 0.8303, 0.8118, 0.6889], ["Zn", 0.3741, 0.4635, 0.8841], ["O", 0.0918, 0.6838, 0.7564], ["O", 0.8456, 0.8454, 0.9079], ["Zr", 0.6233, 0.9454, 0.7668], ["Zn", 0.8071, 0.5746, 0.7139], ["O", 0.5012, 0.8167, 0.7989], ["Zr", 0.8078, 0.2322, 0.7106], ["O", 0.5425, 0.5816, 0.9054], ["Zr", 0.0718, 0.5755, 0.7162], ["Zr", 0.4951, 0.6312, 0.813], ["O", 0.2609, 0.3225, 0.74], ["Zr", 0.2393, 0.1517, 0.7244], ["O", 0.6442, 0.8479, 0.9611], ["O", 0.7015, 0.0663, 0.896], ["O", 0.7046, 0.3217, 0.8397], ["O", 0.4155, 0.0993, 0.864], ["Zn", 0.1379, 0.3648, 0.8247], ["O", 0.6571, 0.8205, 0.6386], ["O", 0.0496, 0.0131, 0.6366], ["O", 0.596, 0.3691, 0.8903], ["Zr", 0.9682, 0.8267, 0.9366], ["Zn", 0.8704, 0.0192, 0.8911], ["O", 0.1601, 0.5198, 0.9095], ["Zn", 0.6832, 0.0018, 0.6539], ["O", 0.3657, 0.2162, 0.6892], ["O", 0.8455, 0.7036, 0.6383], ["O", 0.0018, 0.6788, 0.9136], ["O", 0.4723, 0.4367, 0.8223], ["O", 0.1472, 0.8222, 0.9618], ["Zn", 0.8984, 0.51, 0.7694], ["O", 0.6671, 0.5053, 0.6861], ["O", 0.4761, 0.5339, 0.7686], ["Zr", 0.6209, 0.0139, 0.9371], ["O", 0.1635, 0.0021, 0.914], ["Zn", 0.8344, 0.357, 0.9415], ["O", 0.8273, 0.167, 0.6352], ["O", 0.2446, 0.6165, 0.6929], ["O", 0.3327, 0.6566, 0.9598], ["O", 0.8464, 0.3568, 0.8987], ["O", 0.3751, 0.1672, 0.8076], ["Zr", 0.2873, 0.7207, 0.7774], ["Zn", 0.247, 0.6387, 0.8483], ["Zr", 0.9999, 0.835, 0.6634], ["O", 0.5, 0.6821, 0.8545], ["O", 0.8265, 0.6372, 0.7538], ["O", 0.2389, 0.3735, 0.685], ["O", 0.7003, 0.7346, 0.8034], ["Zn", 0.061, 0.3174, 0.7633], ["O", 0.8267, 0.6958, 0.9623], ["Zn", 0.8288, 0.3304, 0.6501], ["O", 0.0874, 0.0485, 0.69], ["Zr", 0.9477, 0.6318, 0.8724], ["O", 0.1856, 0.5196, 0.7457], ["O", 0.0603, 0.985, 0.7428], ["Zr", 0.1645, 0.6561, 0.9365], ["Zr", 0.5098, 0.6695, 0.9404], ["O", 0.0854, 0.8218, 0.8603], ["O", 0.5357, 0.1461, 0.9197], ["O", 0.1609, 0.3225, 0.6334], ["Zr", 0.1578, 0.184, 0.9333], ["O", 0.9476, 0.1831, 0.7335], ["O", 0.1629, 0.8306, 0.6397], ["Zr", 0.6445, 0.6684, 0.6661], ["O", 0.7686, 0.611, 0.8582], ["O", 0.6754, 0.3442, 0.6321], ["Zn", 0.5304, 0.1521, 0.7564], ["O", 0.397, 0.1979, 0.7516], ["Zr", 0.5529, 0.3256, 0.6646], ["Zn", 0.3173, 0.9942, 0.9453], ["O", 0.2715, 0.5781, 0.8088], ["O", 0.8654, 0.4342, 0.7297], ["O", 0.2946, 0.8431, 0.9148], ["O", 0.2252, 0.4396, 0.8611], ["O", 0.309, 0.6469, 0.636], ["O", 0.5033, 0.4974, 0.9599], ["O", 0.6708, 0.3588, 0.959], ["Zr", 0.3345, 0.5141, 0.7182], ["O", 0.468, 0.9779, 0.9642], ["O", 0.6553, 0.1099, 0.7387], ["O", 0.0234, 0.1934, 0.9028]]}, "structure_after_r2scan": {"lattice_angstrom": [[9.567, 5.524, 0.0], [-9.567, 5.524, 0.0], [0.0, 0.0, 46.988]], "sites_fractional": [["Ga", 0.0044, 0.5005, 0.5964], ["Ga", 0.1669, 0.833, 0.5987], ["Ga", 0.0061, 0.0008, 0.5977], ["Ga", 0.167, 0.3309, 0.5942], ["Ga", 0.335, 0.663, 0.5967], ["Ga", 0.3403, 0.1695, 0.5962], ["Ga", 0.5047, 0.4968, 0.5995], ["Ga", 0.6674, 0.8299, 0.5989], ["Ga", 0.5049, 0.0001, 0.5989], ["Ga", 0.67, 0.3338, 0.5937], ["Ga", 0.8356, 0.6678, 0.5985], ["Ga", 0.8361, 0.1663, 0.5969], ["N", 0.1703, 0.6692, 0.5837], ["N", 0.336, 0.9988, 0.5849], ["N", 0.1708, 0.1654, 0.5828], ["N", 0.3388, 0.4985, 0.584], ["N", 0.5023, 0.8317, 0.5842], ["N", 0.5033, 0.3354, 0.5824], ["N", 0.6682, 0.6648, 0.5846], ["N", 0.8362, 0.9968, 0.5847], ["N", 0.6673, 0.1636, 0.5828], ["N", 0.8393, 0.5047, 0.5834], ["N", 0.0025, 0.8327, 0.5841], ["N", 0.0013, 0.3325, 0.5823], ["Ga", 0.1672, 0.6675, 0.5421], ["Ga", 0.3338, 0.9994, 0.5426], ["Ga", 0.1669, 0.1659, 0.5415], ["Ga", 0.3352, 0.5004, 0.5421], ["Ga", 0.5007, 0.8335, 0.5425], ["Ga", 0.4999, 0.3343, 0.5414], ["Ga", 0.6667, 0.6663, 0.5427], ["Ga", 0.8336, 0.9991, 0.5426], ["Ga", 0.6662, 0.1653, 0.5417], ["Ga", 0.8348, 0.5019, 0.5419], ["Ga", 0.0004, 0.833, 0.5424], ["Ga", 0.9995, 0.3331, 0.5413], ["N", 0.0, 0.5, 0.5282], ["N", 0.1667, 0.8333, 0.5282], ["N", 0.0, 0.0, 0.5282], ["N", 0.1667, 0.3333, 0.5282], ["N", 0.3333, 0.6667, 0.5282], ["N", 0.3333, 0.1667, 0.5282], ["N", 0.5, 0.5, 0.5282], ["N", 0.6667, 0.8333, 0.5282], ["N", 0.5, 0.0, 0.5282], ["N", 0.6667, 0.3333, 0.5282], ["N", 0.8333, 0.6667, 0.5282], ["N", 0.8333, 0.1667, 0.5282], ["Ga", 0.0, 0.5, 0.4866], ["Ga", 0.1667, 0.8333, 0.4866], ["Ga", 0.0, 0.0, 0.4866], ["Ga", 0.1667, 0.3333, 0.4866], ["Ga", 0.3333, 0.6667, 0.4866], ["Ga", 0.3333, 0.1667, 0.4866], ["Ga", 0.5, 0.5, 0.4866], ["Ga", 0.6667, 0.8333, 0.4866], ["Ga", 0.5, 0.0, 0.4866], ["Ga", 0.6667, 0.3333, 0.4866], ["Ga", 0.8333, 0.6667, 0.4866], ["Ga", 0.8333, 0.1667, 0.4866], ["N", 0.1667, 0.6667, 0.473], ["N", 0.3333, 1.0, 0.473], ["N", 0.1667, 0.1667, 0.473], ["N", 0.3333, 0.5, 0.473], ["N", 0.5, 0.8333, 0.473], ["N", 0.5, 0.3333, 0.473], ["N", 0.6667, 0.6667, 0.473], ["N", 0.8333, 1.0, 0.473], ["N", 0.6667, 0.1667, 0.473], ["N", 0.8333, 0.5, 0.473], ["N", 0.0, 0.8333, 0.473], ["N", 1.0, 0.3333, 0.473], ["Ga", 0.1667, 0.6667, 0.4313], ["Ga", 0.3333, 1.0, 0.4313], ["Ga", 0.1667, 0.1667, 0.4313], ["Ga", 0.3333, 0.5, 0.4313], ["Ga", 0.5, 0.8333, 0.4313], ["Ga", 0.5, 0.3333, 0.4313], ["Ga", 0.6667, 0.6667, 0.4313], ["Ga", 0.8333, 1.0, 0.4313], ["Ga", 0.6667, 0.1667, 0.4313], ["Ga", 0.8333, 0.5, 0.4313], ["Ga", 0.0, 0.8333, 0.4313], ["Ga", 1.0, 0.3333, 0.4313], ["N", 0.0, 0.5, 0.4177], ["N", 0.1667, 0.8333, 0.4177], ["N", 0.0, 0.0, 0.4177], ["N", 0.1667, 0.3333, 0.4177], ["N", 0.3333, 0.6667, 0.4177], ["N", 0.3333, 0.1667, 0.4177], ["N", 0.5, 0.5, 0.4177], ["N", 0.6667, 0.8333, 0.4177], ["N", 0.5, 0.0, 0.4177], ["N", 0.6667, 0.3333, 0.4177], ["N", 0.8333, 0.6667, 0.4177], ["N", 0.8333, 0.1667, 0.4177], ["Ga", 0.0, 0.5, 0.376], ["Ga", 0.1667, 0.8333, 0.376], ["Ga", 0.0, 0.0, 0.376], ["Ga", 0.1667, 0.3333, 0.376], ["Ga", 0.3333, 0.6667, 0.376], ["Ga", 0.3333, 0.1667, 0.376], ["Ga", 0.5, 0.5, 0.376], ["Ga", 0.6667, 0.8333, 0.376], ["Ga", 0.5, 0.0, 0.376], ["Ga", 0.6667, 0.3333, 0.376], ["Ga", 0.8333, 0.6667, 0.376], ["Ga", 0.8333, 0.1667, 0.376], ["N", 0.1667, 0.6667, 0.3624], ["N", 0.3333, 1.0, 0.3624], ["N", 0.1667, 0.1667, 0.3624], ["N", 0.3333, 0.5, 0.3624], ["N", 0.5, 0.8333, 0.3624], ["N", 0.5, 0.3333, 0.3624], ["N", 0.6667, 0.6667, 0.3624], ["N", 0.8333, 1.0, 0.3624], ["N", 0.6667, 0.1667, 0.3624], ["N", 0.8333, 0.5, 0.3624], ["N", 0.0, 0.8333, 0.3624], ["N", 1.0, 0.3333, 0.3624], ["H", 0.3333, 1.0, 0.3407], ["H", 0.1667, 0.1667, 0.3407], ["H", 0.3333, 0.5, 0.3407], ["H", 0.5, 0.8333, 0.3407], ["H", 0.6667, 0.6667, 0.3407], ["H", 0.6667, 0.1667, 0.3407], ["H", 0.8333, 0.5, 0.3407], ["H", 0.0, 0.8333, 0.3407], ["H", 1.0, 0.3333, 0.3407], ["Ga", 0.9968, 0.5006, 1.0], ["Ga", 0.1597, 0.8318, 0.0011], ["Ga", 0.0007, 0.0025, 0.9996], ["Ga", 0.1633, 0.3328, 0.9994], ["Ga", 0.3321, 0.6667, 0.0003], ["Ga", 0.3317, 0.1697, 0.9991], ["Ga", 0.4979, 0.4983, 0.9994], ["Ga", 0.6652, 0.8367, 0.0004], ["Ga", 0.4937, 0.9989, 0.0026], ["Ga", 0.665, 0.3368, 0.9987], ["Ga", 0.8289, 0.668, 0.0002], ["Ga", 0.8278, 0.168, 0.9979], ["N", 0.1655, 0.6665, 0.0135], ["N", 0.3268, 0.0012, 0.0139], ["N", 0.1664, 0.1679, 0.0137], ["N", 0.3313, 0.4995, 0.0131], ["N", 0.4971, 0.8326, 0.0145], ["N", 0.4986, 0.3337, 0.0132], ["N", 0.6615, 0.6678, 0.0135], ["N", 0.8329, 0.0039, 0.0123], ["N", 0.6634, 0.1691, 0.0133], ["N", 0.8309, 0.5016, 0.0134], ["N", 0.9958, 0.8347, 0.0144], ["N", 0.9951, 0.332, 0.0127], ["Ga", 0.1667, 0.6665, 0.0552], ["Ga", 0.332, 0.0006, 0.0553], ["Ga", 0.1669, 0.1668, 0.055], ["Ga", 0.3332, 0.4997, 0.0548], ["Ga", 0.4996, 0.8327, 0.0556], ["Ga", 0.5, 0.3333, 0.0549], ["Ga", 0.6659, 0.6667, 0.055], ["Ga", 0.8337, 0.0011, 0.0546], ["Ga", 0.6671, 0.1679, 0.0549], ["Ga", 0.8329, 0.5002, 0.0549], ["Ga", 0.9993, 0.8337, 0.0554], ["Ga", 0.9992, 0.3328, 0.0546], ["N", 0.0, 0.5, 0.0689], ["N", 0.1667, 0.8333, 0.0689], ["N", 0.0, 0.0, 0.0689], ["N", 0.1667, 0.3333, 0.0689], ["N", 0.3333, 0.6667, 0.0689], ["N", 0.3333, 0.1667, 0.0689], ["N", 0.5, 0.5, 0.0689], ["N", 0.6667, 0.8333, 0.0689], ["N", 0.5, 0.0, 0.0689], ["N", 0.6667, 0.3333, 0.0689], ["N", 0.8333, 0.6667, 0.0689], ["N", 0.8333, 0.1667, 0.0689], ["Ga", 0.0, 0.5, 0.1105], ["Ga", 0.1667, 0.8333, 0.1105], ["Ga", 0.0, 0.0, 0.1105], ["Ga", 0.1667, 0.3333, 0.1105], ["Ga", 0.3333, 0.6667, 0.1105], ["Ga", 0.3333, 0.1667, 0.1105], ["Ga", 0.5, 0.5, 0.1105], ["Ga", 0.6667, 0.8333, 0.1105], ["Ga", 0.5, 0.0, 0.1105], ["Ga", 0.6667, 0.3333, 0.1105], ["Ga", 0.8333, 0.6667, 0.1105], ["Ga", 0.8333, 0.1667, 0.1105], ["N", 0.1667, 0.6667, 0.1242], ["N", 0.3333, 1.0, 0.1242], ["N", 0.1667, 0.1667, 0.1242], ["N", 0.3333, 0.5, 0.1242], ["N", 0.5, 0.8333, 0.1242], ["N", 0.5, 0.3333, 0.1242], ["N", 0.6667, 0.6667, 0.1242], ["N", 0.8333, 1.0, 0.1242], ["N", 0.6667, 0.1667, 0.1242], ["N", 0.8333, 0.5, 0.1242], ["N", 0.0, 0.8333, 0.1242], ["N", 1.0, 0.3333, 0.1242], ["Ga", 0.1667, 0.6667, 0.1658], ["Ga", 0.3333, 1.0, 0.1658], ["Ga", 0.1667, 0.1667, 0.1658], ["Ga", 0.3333, 0.5, 0.1658], ["Ga", 0.5, 0.8333, 0.1658], ["Ga", 0.5, 0.3333, 0.1658], ["Ga", 0.6667, 0.6667, 0.1658], ["Ga", 0.8333, 1.0, 0.1658], ["Ga", 0.6667, 0.1667, 0.1658], ["Ga", 0.8333, 0.5, 0.1658], ["Ga", 0.0, 0.8333, 0.1658], ["Ga", 1.0, 0.3333, 0.1658], ["N", 0.0, 0.5, 0.1794], ["N", 0.1667, 0.8333, 0.1794], ["N", 0.0, 0.0, 0.1794], ["N", 0.1667, 0.3333, 0.1794], ["N", 0.3333, 0.6667, 0.1794], ["N", 0.3333, 0.1667, 0.1794], ["N", 0.5, 0.5, 0.1794], ["N", 0.6667, 0.8333, 0.1794], ["N", 0.5, 0.0, 0.1794], ["N", 0.6667, 0.3333, 0.1794], ["N", 0.8333, 0.6667, 0.1794], ["N", 0.8333, 0.1667, 0.1794], ["Ga", 0.0, 0.5, 0.2211], ["Ga", 0.1667, 0.8333, 0.2211], ["Ga", 0.0, 0.0, 0.2211], ["Ga", 0.1667, 0.3333, 0.2211], ["Ga", 0.3333, 0.6667, 0.2211], ["Ga", 0.3333, 0.1667, 0.2211], ["Ga", 0.5, 0.5, 0.2211], ["Ga", 0.6667, 0.8333, 0.2211], ["Ga", 0.5, 0.0, 0.2211], ["Ga", 0.6667, 0.3333, 0.2211], ["Ga", 0.8333, 0.6667, 0.2211], ["Ga", 0.8333, 0.1667, 0.2211], ["N", 0.1667, 0.6667, 0.2347], ["N", 0.3333, 1.0, 0.2347], ["N", 0.1667, 0.1667, 0.2347], ["N", 0.3333, 0.5, 0.2347], ["N", 0.5, 0.8333, 0.2347], ["N", 0.5, 0.3333, 0.2347], ["N", 0.6667, 0.6667, 0.2347], ["N", 0.8333, 1.0, 0.2347], ["N", 0.6667, 0.1667, 0.2347], ["N", 0.8333, 0.5, 0.2347], ["N", 0.0, 0.8333, 0.2347], ["N", 1.0, 0.3333, 0.2347], ["H", 0.3333, 1.0, 0.2564], ["H", 0.1667, 0.1667, 0.2564], ["H", 0.3333, 0.5, 0.2564], ["H", 0.5, 0.8333, 0.2564], ["H", 0.6667, 0.6667, 0.2564], ["H", 0.6667, 0.1667, 0.2564], ["H", 0.8333, 0.5, 0.2564], ["H", 0.0, 0.8333, 0.2564], ["H", 1.0, 0.3333, 0.2564], ["O", 0.5031, 0.9804, 0.6386], ["O", 0.6096, 0.0564, 0.845], ["O", 0.7839, 0.047, 0.7962], ["O", 0.7487, 0.8969, 0.8594], ["O", 0.5111, 0.6302, 0.6982], ["Zr", 0.7826, 0.216, 0.8159], ["Zr", 0.5515, 0.8771, 0.8693], ["Zr", 0.0235, 0.3639, 0.8831], ["O", 0.362, 0.2011, 0.6353], ["O", 0.678, 0.2524, 0.683], ["O", 0.1633, 0.2796, 0.793], ["O", 0.3327, 0.3123, 0.9118], ["Zn", 0.7777, 0.9061, 0.8196], ["Zr", 0.5131, 0.3337, 0.9306], ["O", 0.0436, 0.5378, 0.8563], ["O", 0.1581, 0.3108, 0.9613], ["O", 0.729, 0.8657, 0.7447], ["Zn", 0.6698, 0.6731, 0.7614], ["O", 0.5255, 0.8241, 0.9116], ["O", 0.0133, 0.7051, 0.697], ["O", 0.4216, 0.826, 0.7471], ["O", 0.5778, 0.1031, 0.7914], ["Zr", 0.2053, 0.1933, 0.6586], ["O", 0.7897, 0.1641, 0.9584], ["Zr", 0.1637, 0.4748, 0.6595], ["O", 0.2709, 0.8638, 0.7992], ["O", 0.528, 0.4956, 0.6392], ["O", 0.3414, 0.1769, 0.9586], ["O", 0.9997, 0.5044, 0.9607], ["O", 0.3533, 0.8375, 0.8561], ["Zr", 0.8838, 0.9805, 0.7164], ["Zr", 0.6335, 0.2112, 0.8797], ["Zn", 0.6097, 0.432, 0.8457], ["O", 0.9083, 0.3599, 0.7865], ["Zn", 0.0106, 0.8, 0.7511], ["O", 0.0103, 0.4825, 0.6353], ["O", 0.9913, 0.3969, 0.6878], ["Zn", 0.7033, 0.7115, 0.8808], ["Zr", 0.4174, 0.0243, 0.8216], ["O", 0.7806, 0.0473, 0.6907], ["Zr", 0.3533, 0.3074, 0.7853], ["O", 0.9406, 0.2557, 0.8435], ["Zn", 0.3307, 0.8218, 0.6483], ["O", 0.0207, 0.0072, 0.9602], ["Zr", 0.2494, 0.9349, 0.8835], ["O", 0.8288, 0.8077, 0.6888], ["Zn", 0.3678, 0.4624, 0.8849], ["O", 0.0862, 0.6802, 0.7564], ["O", 0.846, 0.8469, 0.9078], ["Zr", 0.6172, 0.9434, 0.7658], ["Zn", 0.8052, 0.5691, 0.7134], ["O", 0.4944, 0.8119, 0.7975], ["Zr", 0.8094, 0.2302, 0.7105], ["O", 0.5385, 0.5876, 0.9042], ["Zr", 0.0733, 0.5739, 0.7161], ["Zr", 0.4873, 0.6285, 0.8119], ["O", 0.2515, 0.3126, 0.741], ["Zr", 0.235, 0.1462, 0.7239], ["O", 0.6436, 0.8472, 0.9609], ["O", 0.7001, 0.0683, 0.8956], ["O", 0.6999, 0.3196, 0.8395], ["O", 0.4104, 0.0978, 0.8637], ["Zn", 0.1307, 0.3633, 0.8246], ["O", 0.6559, 0.8177, 0.6387], ["O", 0.0501, 0.0107, 0.6365], ["O", 0.5921, 0.3684, 0.8903], ["Zr", 0.9682, 0.8262, 0.9364], ["Zn", 0.8652, 0.0181, 0.8906], ["O", 0.1589, 0.5173, 0.9093], ["Zn", 0.682, 0.9995, 0.6538], ["O", 0.3641, 0.2098, 0.689], ["O", 0.8452, 0.7008, 0.6382], ["O", 0.9993, 0.6765, 0.9133], ["O", 0.4755, 0.4364, 0.8186], ["O", 0.146, 0.8204, 0.9617], ["Zn", 0.8933, 0.5059, 0.7687], ["O", 0.6666, 0.5016, 0.6856], ["O", 0.4627, 0.5381, 0.7639], ["Zr", 0.62, 0.0139, 0.9369], ["O", 0.1631, 0.002, 0.9142], ["Zn", 0.8337, 0.3576, 0.9413], ["O", 0.8269, 0.1656, 0.6353], ["O", 0.2471, 0.6136, 0.6939], ["O", 0.3318, 0.6573, 0.9597], ["O", 0.844, 0.3579, 0.8986], ["O", 0.3605, 0.1587, 0.8072], ["Zr", 0.282, 0.7199, 0.7772], ["Zn", 0.2457, 0.6373, 0.8481], ["Zr", 0.9989, 0.8322, 0.6632], ["O", 0.4905, 0.6818, 0.8526], ["O", 0.8184, 0.6317, 0.7531], ["O", 0.2404, 0.3683, 0.6861], ["O", 0.6916, 0.7284, 0.8021], ["Zn", 0.056, 0.3136, 0.7633], ["O", 0.8292, 0.6946, 0.9622], ["Zn", 0.832, 0.3311, 0.6504], ["O", 0.0849, 0.0455, 0.6896], ["Zr", 0.9447, 0.6297, 0.8721], ["O", 0.1827, 0.5169, 0.7462], ["O", 0.0557, 0.98, 0.7422], ["Zr", 0.1627, 0.6543, 0.9362], ["Zr", 0.508, 0.6694, 0.94], ["O", 0.0812, 0.8202, 0.8602], ["O", 0.5311, 0.1442, 0.9194], ["O", 0.1641, 0.3218, 0.6337], ["Zr", 0.1551, 0.1827, 0.9332], ["O", 0.9453, 0.1787, 0.7333], ["O", 0.162, 0.8281, 0.6396], ["Zr", 0.6416, 0.664, 0.6662], ["O", 0.7657, 0.6097, 0.8578], ["O", 0.6765, 0.3421, 0.6321], ["Zn", 0.529, 0.152, 0.7557], ["O", 0.3946, 0.1964, 0.7512], ["Zr", 0.5523, 0.3205, 0.6645], ["Zn", 0.3164, 0.9923, 0.9449], ["O", 0.2653, 0.5745, 0.8085], ["O", 0.8653, 0.4322, 0.7291], ["O", 0.2918, 0.8414, 0.9147], ["O", 0.2206, 0.4341, 0.8609], ["O", 0.3108, 0.6455, 0.6363], ["O", 0.5038, 0.4989, 0.9595], ["O", 0.669, 0.3566, 0.9591], ["Zr", 0.3386, 0.5112, 0.7208], ["O", 0.4684, 0.979, 0.9641], ["O", 0.6566, 0.1121, 0.7387], ["O", 0.0206, 0.1913, 0.9025]]}, "definitions": "The barrier for holes is the channel's valence edge less the insulator's, and that for electrons is the insulator's conduction edge less the channel's. By our own rule, the glass's valence edge passes over one filled level for every 20 anions, which in oxides usually puts it 0.2 to 0.7 eV under the highest, and with nitrogen can put it further. Its conduction edge passes over up to as many empty levels that are spread over fewer than ten atoms.", "run_times": ["r²SCAN and HSE06 on the channel's crystal (4 atoms): 11 s on 16 vCPUs (Intel Xeon).", "melt, quench and vibrations of the glass with PET-MAD, 6 runs (109 atoms): 2,096 to 2,521 s each on 4 vCPUs (AMD EPYC).", "r²SCAN relaxation of the glass in the DFT code, 6 runs (109 atoms): 171 to 1,187 s each on 16 vCPUs (AMD EPYC, Intel Xeon).", "levels of the glass in the DFT code, once with HSE06 and twice with dielectric-dependent PBE0, 6 runs (109 atoms): 314 to 492 s each on 16 vCPUs (AMD EPYC, Intel Xeon).", "melt and quench of the insulator on the channel with PET-MAD, 10 runs (294 atoms): 824 to 2,091 s each on 16 vCPUs (AMD EPYC, Intel Xeon).", "r²SCAN relaxation of the stack in the DFT code, 10 runs (384 atoms): 339 to 1,074 s each on 16 vCPUs (AMD EPYC, Intel Xeon)."]}